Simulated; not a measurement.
{"formula": "CaCdInCl5", "space_group": "C2/c", "property": "Bader charges", "method": {"name": "r²SCAN+rVV10, with Bader's analysis of the density", "program": "our DFT code", "known_error": "In our tests on over 100 crystals, our DFT code's and VASP's mean charges of an element differed by 0.01 e in the median, and by about 0.3 e at most, in perchlorates, where our DFT code's match a calculation with all the electrons."}, "notes": ["Sites are numbered by element in the order of the structure's list, and are given only where an element's atoms differ by 0.05 e or more.", "A Bader charge is not an oxidation state: in a salt it's usually smaller, and in an alloy it also counts how the atoms share the space.", "Our own script averages the atoms' charges, and gives any maximum of the density on a bond between two like atoms of a non-metal or metalloid to those atoms.", "The remaining notes are on the crystal's structure and ground state.", "The gap of a halide in r²SCAN+rVV10 is typically 25 to 35% too narrow, by our tests."], "structure": {"cell": {"a": 8.798, "b": 11.881, "c": 9.653, "beta": 110.96}, "sites": [["Ca", "4a", 0, 0, 0], ["Cd", "4e", 0, 0.3255, 0.25], ["In", "4e", 0, 0.6616, 0.25], ["Cl", "4e", 0, 0.9063, 0.25], ["Cl", "8f", 0.1301, 0.2053, 0.1137], ["Cl", "8f", 0.1902, 0.4296, 0.464]], "relaxed_in": "r²SCAN+rVV10", "starting_structure": "a calculated one from the Alexandria database"}, "values": {"mean_charges_e": {"Ca": 1.6, "Cd": 1.18, "In": 0.83, "Cl": -0.72}, "charges_of_unlike_sites_e": {"Cl1": -0.78, "Cl2": -0.71, "Cl3": -0.71}, "mean_basin_volumes_Å3": {"Ca": 13.1, "Cd": 19.9, "In": 32.0, "Cl": 34.0}}, "ground_state": {"method": "r²SCAN+rVV10", "program": "our DFT code", "energy_above_hull_meV_per_atom": 68, "magnetic_order": "none"}, "run_times": {"this_property": ["Our DFT code, r²SCAN+rVV10 single point with Bader charges (16 atoms, 100 k-points): 23 s on 16 vCPUs (Intel Xeon)."]}}